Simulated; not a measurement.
{"formula": "NiGa2Te4", "space_group": "P1", "property": "phonon spectrum", "method": {"name": "harmonic phonons by finite displacements in r²SCAN+rVV10", "program": "The DFT code for the forces and phonopy 4.13 for the dynamical matrices, with our own scripts for the force constants, their interpolation and the sums", "known_error": "In our tests on crystals that r²SCAN makes magnetic metals, the highest optical frequency at Γ, without any longitudinal shift, was typically 4% from the measured one and at worst 19% (12 crystals), but it gave a stable ferromagnet (hcp Co) a large imaginary mode in two programs. Those tests had phonopy's usual interpolation, and not this one, which hasn't been tested against measurement. It's least sure for the softest sound waves, which it can make too stiff or too soft, and so for the displacements, above all in layers, chains or molecules."}, "notes": ["The force constants are from frozen waves at 8 distinct wavevectors, on a superlattice that is at least 11 Å across.", "The electrons are smeared by 0.15 eV, which weakens any anomaly that comes from the Fermi surface.", "The sums over the modes are given whether or not the crystal survives to each temperature, and leave out anharmonicity, thermal expansion, the electrons' part and the spins' part.", "The k-points can move a metal's low modes far: in our tests a denser mesh raised one by half in one metal, and made a large imaginary one real in another.", "The spectrum is that of this magnetic state, and weak moments that the real metal lacks could hide an instability.", "An instability that the Fermi surface causes between the calculated wavevectors could be missed, as could a weak one to a uniform strain.", "The Debye temperature is that of a Debye spectrum with the same mean frequency, and can lie far from the usual one, which rests on the sound waves.", "Wavevectors q are in the reciprocal axes of the conventional cell.", "The values leave out spin–orbit coupling.", "The remaining notes are on the crystal's structure and ground state.", "r²SCAN+rVV10 can give a metal moments that are too large, or that the real one lacks, and can choose the wrong order."], "caution": "Some of these results are doubtful; see the notes after them.", "structure": {"cell": {"a": 5.762, "b": 5.912, "c": 7.106, "alpha": 67.05, "beta": 66.4, "gamma": 89.76}, "sites": [["Ni", "1a", 0, 0, 0], ["Ga", "1a", 0.4745, 0.4923, 0.0049], ["Ga", "1a", 0.7132, 0.2326, 0.5077], ["Te", "1a", 0.088, 0.6241, 0.2741], ["Te", "1a", 0.3238, 0.4018, 0.7314], ["Te", "1a", 0.5831, 0.0833, 0.2542], ["Te", "1a", 0.8735, 0.8634, 0.7526]], "relaxed_in": "r²SCAN+rVV10", "starting_structure": "a calculated one from the Alexandria database"}, "values": {"has_imaginary_modes": false, "highest_frequency_cm-1": 222, "optical_frequencies_at_gamma_cm-1": [58, 65, 74, 77, 81, 95, 107, 125, 140, 185, 190, 191, 196, 198, 203, 207, 210, 221], "frequencies_at_zone_boundary_cm-1": {"q = (0, 1/2, 0)": [30, 41, 53, 58, 65, 66, 71, 83, 91, 111, 118, 129, 184, 189, 192, 197, 199, 203, 207, 213, 218], "q = (1/2, 1/2, 0)": [34, 42, 44, 50, 52, 55, 73, 76, 97, 116, 133, 134, 186, 189, 195, 195, 199, 204, 209, 210, 220], "q = (0, 0, 1/2)": [35, 49, 50, 52, 59, 65, 69, 72, 76, 103, 132, 140, 187, 190, 191, 194, 198, 200, 212, 216, 222], "q = (1/2, 1/2, 1/2)": [35, 42, 45, 51, 52, 58, 72, 81, 92, 115, 132, 134, 186, 188, 194, 197, 200, 202, 209, 212, 221], "q = (1/2, 0, 1/2)": [37, 49, 56, 61, 67, 68, 75, 82, 85, 111, 116, 132, 184, 190, 191, 194, 200, 204, 211, 213, 217], "q = (0, 1/2, 1/2)": [41, 53, 56, 64, 68, 70, 74, 76, 87, 109, 119, 133, 183, 190, 195, 195, 198, 203, 206, 209, 221], "q = (1/2, 0, 0)": [43, 53, 55, 62, 64, 66, 72, 84, 88, 107, 119, 130, 184, 190, 194, 195, 197, 206, 208, 212, 218]}, "dispersion_cm-1": {"(ζ, 0, 0)": {"ζ = 0": [0, 0, 0, 58, 65, 74, 77, 81, 95, 107, 125, 140, 185, 190, 191, 196, 198, 203, 207, 210, 221], "ζ = 1/8*": [14, 17, 24, 59, 67, 70, 76, 82, 94, 107, 126, 139, 185, 190, 191, 196, 197, 203, 208, 210, 221], "ζ = 1/4*": [28, 33, 45, 60, 65, 70, 75, 80, 92, 106, 125, 135, 184, 191, 192, 195, 197, 204, 209, 211, 220], "ζ = 3/8*": [38, 46, 56, 60, 64, 68, 73, 81, 90, 106, 122, 131, 184, 190, 194, 195, 197, 205, 209, 212, 219], "ζ = 1/2": [43, 53, 55, 62, 64, 66, 72, 84, 88, 107, 119, 130, 184, 190, 194, 195, 197, 206, 208, 212, 218]}, "(0, ζ, 0)": {"ζ = 0": [0, 0, 0, 58, 65, 74, 77, 81, 95, 107, 125, 140, 185, 190, 191, 196, 198, 203, 207, 210, 221], "ζ = 1/8*": [14, 14, 25, 59, 67, 70, 74, 82, 94, 108, 126, 139, 185, 190, 191, 196, 198, 203, 207, 210, 221], "ζ = 1/4*": [24, 27, 46, 58, 64, 68, 74, 80, 92, 108, 126, 135, 185, 190, 192, 196, 198, 203, 207, 211, 220], "ζ = 3/8*": [29, 37, 54, 58, 61, 68, 73, 80, 91, 108, 122, 131, 184, 190, 192, 197, 198, 203, 208, 212, 219], "ζ = 1/2": [30, 41, 53, 58, 65, 66, 71, 83, 91, 111, 118, 129, 184, 189, 192, 197, 199, 203, 207, 213, 218]}, "(0, 0, ζ)": {"ζ = 0": [0, 0, 0, 58, 65, 74, 77, 81, 95, 107, 125, 140, 185, 190, 191, 196, 198, 203, 207, 210, 221], "ζ = 1/8*": [13, 15, 22, 57, 65, 72, 75, 78, 91, 109, 128, 139, 186, 190, 191, 196, 198, 202, 208, 211, 221], "ζ = 1/4*": [25, 29, 43, 55, 64, 67, 71, 73, 85, 110, 132, 137, 187, 189, 191, 195, 198, 202, 209, 213, 221], "ζ = 3/8*": [33, 41, 50, 58, 61, 63, 67, 70, 80, 107, 133, 138, 187, 190, 191, 194, 198, 201, 211, 215, 222], "ζ = 1/2": [35, 49, 50, 52, 59, 65, 69, 72, 76, 103, 132, 140, 187, 190, 191, 194, 198, 200, 212, 216, 222]}}, "density_of_states": {"bin_width_cm-1": 20, "percent_of_modes": [0, 5, 15, 17, 6, 5, 9, 0, 0, 24, 17, 2]}, "mean_frequency_cm-1": 130, "mean_frequency_by_element_cm-1": {"Ni": 167, "Ga": 158, "Te": 106}, "debye_temperature_of_the_mean_frequency_K": 249, "widest_gap_cm-1": 43, "branch_groups": [{"branches": 12, "range_cm-1": [0, 140], "kinetic_energy_percent": {"Te": 78, "Ga": 15}}, {"branches": 9, "range_cm-1": [183, 222], "kinetic_energy_percent": {"Ga": 46, "Te": 29, "Ni": 25}}], "zero_point_energy_meV_per_atom": 24.1, "vibrational_free_energy_meV_per_atom": {"50 K": 23, "100 K": 16, "200 K": -10, "298 K": -47, "600 K": -206, "1000 K": -476}, "vibrational_entropy_J_per_K_mol_atoms": {"50 K": 7.2, "100 K": 17.3, "200 K": 31.9, "298 K": 41.2, "600 K": 58.3, "1000 K": 71.0}, "isochoric_heat_capacity_J_per_K_mol_atoms": {"50 K": 10.8, "100 K": 18.3, "200 K": 22.9, "298 K": 24.0, "600 K": 24.7, "1000 K": 24.9}, "isochoric_specific_heat_at_298_K_J_per_g_K": 0.237, "mean_on_site_force_constant_N_per_m": {"Ni": 111, "Ga": 119, "Te": 110}, "rms_displacement_along_one_axis_at_298_K_Å": {"Ni": 0.119, "Ga": 0.118, "Te": 0.114}, "rms_displacement_along_one_axis_at_0_K_Å": {"Ni": 0.049, "Ga": 0.047, "Te": 0.041}, "rms_displacement_by_axis_at_298_K_Å": {"Ni": {"a": 0.118, "b": 0.122, "c": 0.114}, "Ga": {"a": 0.12, "b": 0.118, "c": 0.115}, "Te": {"a": 0.116, "b": 0.112, "c": 0.112}}}, "ground_state": {"method": "r²SCAN+rVV10", "program": "dft", "energy_above_hull_meV_per_atom": 74, "magnetic_order": "antiferromagnetic"}, "notes_on_the_results": {"notes": ["For the interpolation, each force constant is shared among its pair's periodic images, with weights that fall as the seventh power of their distance, and the shares are then adjusted to meet Born and Huang's conditions of rotational invariance and zero stress. That leaves the modes at the superlattice's own wavevectors as they were calculated.", "The zone's boundary is listed only where a wave doubles the cell. The softest mode there has 75% of its kinetic energy on Te and 18% on Ga. Te moves furthest.", "It's calculated as a metal, without LO–TO splitting, so if the real crystal has a gap, the top of each band of modes may be too low.", "The forces are those of its calculated antiferromagnetic order at 0 K.", "The dispersion's lines are in the reciprocal axes of the conventional cell, and run from Γ up to the wave that doubles the primitive cell. A point with * is interpolated, which is least sure for the lowest branches, and can make a real mode imaginary, or an imaginary one real.", "The remaining notes are on the crystal's structure and ground state.", "The crystal's relaxation began in space group I-4 with 7 atoms in the primitive cell, and didn't keep that symmetry.", "Another structure of this formula, one built by analogy in space group Pnma, lies 6 meV per atom below the crystal."]}, "run_times": {"this_property": ["r²SCAN+rVV10 single point, 190 runs (spin-polarised): from 56 s (14 atoms, 288 k-points) to 9.3 min (28 atoms, 144 k-points) on 16 vCPUs, summing to 14 h.", "phonopy, phonon spectrum and thermal properties from given force constants (7 atoms): 2 s on 4 vCPUs (AMD EPYC).", "phonopy, phonon spectrum and thermal properties from given force constants (7 atoms): 2 s on 1 vCPU (Intel Xeon).", "phonopy, phonon density of states from given force constants (7 atoms): 1 s on 1 vCPU (Intel Xeon).", "phonopy, phonon dispersion from given force constants (7 atoms): 1 s on 1 vCPU (Intel Xeon).", "Together these used 227 vCPU-hours."]}}